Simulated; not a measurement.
{"formula": "Ba2CaMoO6", "space_group": "C2/m", "property": "effective masses", "method": {"name": "r²SCAN without spin–orbit coupling or phonons, as the bare bands' conductivity masses, averaged over each edge's carriers at 300 K", "program": "The DFT code and BoltzTraP2 26.3.1", "known_error": "We have no test on bands as narrow as its holes', whose masses depend strongly on the functional, and whose real carriers often hop as small polarons, while in our tests the electrons' masses of 12 semiconductors were 8% off HSE06's."}, "notes": ["A carrier's mass is the harmonic mean over directions.", "The distance to the next band is the least at one k-point, among the states within 0.1 eV of the edge.", "Coordinates of k are in the reciprocal axes of the conventional cell.", "The remaining notes are on the crystal's structure and ground state.", "The gap in r²SCAN is typically 20 to 30% too narrow, by our tests."], "structure": {"cell": {"a": 10.265, "b": 5.922, "c": 5.954, "beta": 125.34}, "sites": [["Ba", "4i", 0.2498, 0, 0.7487], ["Ca", "2a", 0, 0, 0], ["Mo", "2d", 0, 0.5, 0.5], ["O", "4i", 0.2721, 0, 0.2339], ["O", "8j", 0.0198, 0.2709, 0.2926]], "relaxed_in": "r²SCAN", "starting_structure": "a calculated one from the Alexandria database"}, "values": {"electron_mass_mₑ": 0.98, "electron_masses_by_direction_mₑ": {"along b": 0.92, "at 4° from c": 0.94, "at 4° from the normal to the bc plane": 1.1}, "electron_density_of_states_mass_mₑ": 1.9, "effective_density_of_conduction_states_at_300_K_per_cm3": 6.5e+19, "conduction_bottom_at": "zone-boundary point k = (1, 0, 0)", "distance_to_the_next_conduction_band_eV": 0.77, "hole_mass_mₑ": 3.2, "hole_masses_by_direction_mₑ": {"along c": 3.0, "along b": 3.1, "normal to the bc plane": 3.5}, "hole_density_of_states_mass_mₑ": 11, "effective_density_of_valence_states_at_300_K_per_cm3": 9.4e+20, "valence_top_at": "zone-boundary point k = (0.5, 0.5, −0.5)", "distance_to_the_next_valence_band_eV": 0.0}, "ground_state": {"method": "r²SCAN", "program": "dft", "energy_above_hull_meV_per_atom": 0, "magnetic_order": "none"}, "run_times": {"this_property": ["r²SCAN single point with band energies (10 atoms, 4×4×4 k-mesh, bands at 100 k-points): 34 s on 4 vCPUs (Intel Xeon).", "r²SCAN single point with band energies, 4 runs (10 atoms, 4×4×4 k-mesh): from 10 s (bands at 262 k-points) to 14 s (bands at 320 k-points) on 16 vCPUs (Intel Xeon), summing to 46 s.", "BoltzTraP2, band interpolation and Boltzmann transport (10 atoms, 9 bands, 625 irreducible k-points): 10 s on 4 vCPUs (AMD EPYC).", "Together these used 15 vCPU-minutes."]}}